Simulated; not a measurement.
{"formula": "CrRh3Ir2", "space_group": "P2_1/m", "property": "magnetocrystalline anisotropy and orbital moments", "method": {"name": "r²SCAN with spin–orbit coupling, in the projected form, by second variation, summed by tetrahedra", "program": "dft", "known_error": "On 20 ferromagnetic metals in our tests, given their measured structures and orders, it had the measured easy direction for 16 and the anisotropy constant within a factor of two for 10, but another order can reverse its sign. r²SCAN has no unique form for spins that can tilt. On 60 random magnets with small cells, in the DFT code but with smearing, older PAW data and coarser k-meshes, the spin–orbit part in its multicollinear form, which we trust less, differed from the projected form's by a median of 21%, and had the other sign for 6. In the projected form, second variation came within 10% of self-consistent runs for 56 of the 58 of those that had both."}, "notes": ["With so heavy an element, second variation can be a third off a self-consistent result.", "The anisotropy is for 0 K, and includes the dipolar energy. We haven't tested the orbital moments against measurements.", "An element's sites are numbered as they come in the structure.", "The remaining notes are on the crystal's structure and ground state.", "r²SCAN puts the magnetic metals Cr, Fe and Co too low in energy beside many of their compounds, so one that has been made can seem unstable, most of all where that element is among its competing phases.", "r²SCAN can give a metal moments that are too large, or that the real one lacks, and can choose the wrong order."], "structure": {"cell": {"a": 5.365, "b": 3.807, "c": 8.079, "beta": 90.19}, "sites": [["Cr", "2e", 0.1269, 0.25, 0.2466], ["Rh", "2e", 0.1253, 0.25, 0.5815], ["Rh", "2e", 0.6273, 0.25, 0.2524], ["Rh", "2e", 0.6285, 0.25, 0.9117], ["Ir", "2e", 0.1249, 0.25, 0.92], ["Ir", "2e", 0.6285, 0.25, 0.5854]], "relaxed_in": "r²SCAN", "starting_structure": "a calculated one from the Alexandria database"}, "values": {"anisotropy_constant_MJ_per_m3": 2.47, "anisotropy_energy_meV_per_magnetic_atom": 1.3, "easy_axis": "[−0.01 0 1]", "hard_axis": "b", "direction_is_clear_of_the_k_point_error": true, "spin_magnetisation_T": 0.13, "orbital_moments_μB": {"spins along [−0.01 0 1]": {"Cr": 0.04, "Rh1": 0.021, "Rh2": 0.037, "Rh3": 0.016, "Ir1": 0.066, "Ir2": 0.039}, "spins along [1 0 0.01]": {"Cr": 0.05, "Rh1": 0.042, "Rh2": 0.012, "Rh3": 0.047, "Ir1": 0.094, "Ir2": 0.061}}}, "ground_state": {"method": "r²SCAN", "program": "dft", "energy_above_hull_meV_per_atom": 39, "magnetic_order": "ferromagnetic"}, "notes_on_the_results": {"notes": ["Spin–orbit coupling is added to the collinear state by second variation. In r²SCAN the spin moments within atomic spheres are Cr 2.45, Rh1 −0.36, Rh2 −0.20, Rh3 −0.33, Ir1 −0.41, Ir2 −0.35 μB. The magnetic atoms are taken to be those of Cr.", "The easiest direction is [−0.01 0 1]. Spins along [1 0 0.01] cost 1.27 meV per magnetic atom more, and along b, the hardest, 3.81. The barrier between the first two is K = 2.47 MJ/m³, to within about 0.37 from the k-points and how they are summed.", "In meV per magnetic atom, the energy along [1 0 0.01] less that along [−0.01 0 1] is made of +0.89 from spin–orbit coupling in second variation with smearing, +0.38 from removing the smearing and +0.00 from the dipolar fields between the atoms (without a sample's shape). Half the change in each element's spin–orbit energy is Cr +0.18, Rh +0.71, Ir −0.44. That splits what two elements cause together equally between them, and would add up to the first part if second order were exact. Here the shares add up to +0.44, which is far from it, so they are at best a rough guide to which element causes the anisotropy.", "Orbital moments are means over a site's atoms, projected on orthogonalised (Löwdin) atomic orbitals, in second variation, and positive where parallel to the atom's spin.", "The anisotropy field 2|K|/M would be 46.9 T and the hardness 13.30, but no field, magnetic hardness or energy product is given as a value where μ₀M is under 0.2 T.", "The dipolar part is summed over the spin density of the run without spin–orbit coupling. It leaves out each atom's field on itself, taking an atom to be all the points that lie nearest to it.", "In its projected form, r²SCAN sees the spin density only along the direction that is being tested, so a tilt of the spins away from that direction has no exchange field.", "The finest k-mesh has 6,804 points. The directions' energies are summed on it by tetrahedra, which have no smearing but converge more slowly with the k-mesh. The density, the spin and orbital moments and the elements' shares have a Gaussian smearing of 0.1 eV. The PAW data and the cutoff, of 627 eV, are the defaults of the DFT code."]}, "run_times": {"this_property": ["r²SCAN single point (12 atoms, 252 k-points, spin-polarised): 47 s on 8 vCPUs (Intel Xeon).", "NumPy and SciPy, dipolar sum over the spin density: 5 s on 8 vCPUs (Intel Xeon).", "r²SCAN single point with force-theorem magnetic anisotropy, continued from the converged state, 2 runs (12 atoms, 252 k-points, spin-polarised): 9.1 min (2,016-point k-mesh for the non-self-consistent bands) and 29 min (6,804-point k-mesh for the non-self-consistent bands) on 8 vCPUs (Intel Xeon).", "Together these used 5.2 vCPU-hours."]}}